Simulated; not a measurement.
{"material": "amorphous Si₈₄Al₁₆ oxynitride with 59% N", "nominal_atomic_percent": {"Al": 6.44, "N": 35.23, "O": 24.49, "Si": 33.84}, "how_its_cells_were_made": "The learned potential PET-MAD-S 1.6 cooled 6 melts of about 98 atoms (starting temperature 3900 to 4100 K) at 86 to 91 K/ps, with its pressure corrected to DFT's, to 45% of their starting temperature, and then to 300 K in a few ps. VASP, in r²SCAN+rVV10 without spin, then relaxed each glass's atoms and volume at 0 K. Springs kept the hot anions from pairing. So fast a quench leaves more disorder than a real glass has, and the composition may really crystallise or unmix.", "cells": 6, "density": {"method": "The volume that VASP's r²SCAN+rVV10 gave after the learned potential's quench.", "known_error": "It was 4% from the measured density (root mean square) in 45 oxide glasses and dense films.", "g_per_cm3": 2.92}, "thermal_conductivity": {"method": "Calculated by the harmonic theory of Allen and Feldman, in r²SCAN+rVV10 without spin, by our plane-wave PAW DFT code. That relaxed each cell's atoms again at its volume, to 0.003 eV/Å, and found its force constants by perturbation theory, at 500 eV and Γ. They were interpolated to 4×4×4 wavevectors, with the long-ranged forces of the Born charges. A mode's diffusivity sums its couplings to the others by the heat flux, and we gave that sum's delta function a Gaussian's standard deviation of 1.7 to 1.8 meV, which is four spacings of the lower half of the modes. The modes have Bose–Einstein statistics, and the structure is frozen at every temperature. Anharmonicity, the long free paths of sound waves, any electrons' heat and a film's interfaces are left out.", "known_error": "It usually reads low, and it failed its check on films. For about 55 bulk oxide glasses at room temperature, it gave a median 0.8 of the measured value, and 0.65 to 1.1 for eight in ten. About a quarter of those were measured as diffusivities, which we multiplied by our own heat capacities. For 19 oxide and nitride films the median was 0.8 too, but that range was 0.5 to 1.6, and it predicted the changes between one laboratory's films no better than assuming none. In–Zn and In–Ga–Zn oxides read 0.45 to 0.75, and no oxide of Hf or Zr could be checked. Other temperatures are nearly unchecked, and the cold values can be much lower still, as Si₃N₄'s was at 100 K.", "numerical_tests": "In tests on three to fourteen oxide cells each, other k-points, a higher cutoff or HSE06 moved the value at 300 K by under 2%. Twice the atoms moved Al₂O₃'s by 2%, and SiO₂'s by −1 ± 8%. VASP's force constants, with our own sum, agreed within 3% in two cells.", "cautions": ["Some of these results are doubtful; see the notes after them."], "at_300_k_w_per_m_k": 1.27, "its_standard_error_over_the_cells": 0.03, "by_cell_at_300_k_w_per_m_k": {"1": 1.29, "2": 1.2, "3": 1.39, "4": 1.24, "5": 1.21, "6": 1.31}, "thermal_diffusivity_at_300_k_mm2_per_s": 0.614, "by_temperature_w_per_m_k": {"100 K": 0.478, "150 K": 0.764, "200 K": 0.983, "250 K": 1.15, "300 K": 1.27, "400 K": 1.44, "500 K": 1.54, "600 K": 1.61}, "notes_on_the_results": {"cautions": ["In every cell, halving or doubling the Gaussian changes the value at 100 K by 10 to 17%."]}}, "minimum_thermal_conductivity": {"method": "Cahill and Pohl's formula, for comparison, with the speeds of sound from Voigt's averages of VASP's r²SCAN+rVV10 elastic constants. For those a learned potential proposed how the ions follow a strain.", "known_error": "For about 75 oxides and nitrides, the value at 300 K was a median 1.0 times the measured one, and 0.7 to 1.6 for eight in ten. Such cells' Young's moduli average about a fifth under the measured ones, so the speeds are probably a tenth low.", "longitudinal_and_transverse_speeds_km_per_s": [9.09, 5.18], "at_300_k_w_per_m_k": 1.5, "at_high_temperature_w_per_m_k": 2.1}, "thermodynamics": {"method": "Our harmonic sums over the same r²SCAN+rVV10 modes of our DFT code, at constant volume.", "known_error": "They weren't checked against measurements. They leave out anharmonicity, expansion, the glass transition and the configurational entropy.", "heat_capacity_j_per_g_k": {"100 K": 0.187, "150 K": 0.342, "200 K": 0.483, "250 K": 0.606, "300 K": 0.709, "400 K": 0.864, "500 K": 0.966, "600 K": 1.03}, "vibrational_entropy_at_300_k_j_per_k_and_mole_of_atoms": 11.1, "zero_point_energy_mev_per_atom": 107.0}, "vibrations": {"method": "Our sums over the same harmonic r²SCAN+rVV10 modes and Allen–Feldman diffusivities of our DFT code, with the cells pooled. A participation ratio is 1 where all atoms share a mode's energy equally.", "known_error": "They weren't checked against measurements. In four cells of various glasses, VASP's wavenumbers agreed within about 5 cm⁻¹ (root mean square). So small a cell describes the lowest band poorly, and overstates a localised mode's participation ratio.", "columns": ["per cent of the modes", "their mean diffusivity in mm²/s", "per cent of the conductivity at 300 K", "their mean participation ratio at Γ", "per cent of the infrared intensity at Γ, by the Born charges of every cell"], "by_wavenumber_per_cm": {"0 to 100": [1.2, 2.294, 7.9, 0.29, 0.0], "100 to 200": [8.8, 0.856, 20.5, 0.46, 0.6], "200 to 300": [12.6, 0.728, 23.1, 0.46, 1.7], "300 to 400": [13.5, 0.648, 19.8, 0.49, 3.9], "400 to 500": [11.8, 0.53, 12.3, 0.48, 7.4], "500 to 600": [8.1, 0.473, 6.3, 0.43, 5.9], "600 to 700": [8.4, 0.388, 4.4, 0.37, 6.9], "700 to 800": [8.4, 0.229, 2.1, 0.29, 13.1], "800 to 900": [8.1, 0.204, 1.4, 0.21, 20.6], "900 to 1000": [7.5, 0.219, 1.0, 0.2, 20.6], "1000 to 1100": [6.7, 0.262, 0.8, 0.19, 12.2], "1100 to 1200": [3.9, 0.225, 0.3, 0.1, 5.2], "1200 to 1300": [0.9, 0.117, 0.0, 0.04, 1.5], "1300 to 1400": [0.2, 0.029, 0.0, 0.02, 0.3]}}, "dielectric_response": {"method": "Perturbation theory in r²SCAN+rVV10 by our DFT code, on a shifted 2×2×2 mesh, with the ions' part from the harmonic modes at Γ. One soft mode can dominate that part in a cell, so these are medians over every cell.", "known_error": "These weren't themselves checked against measurements. In 356 oxide cells both constants were a median 2% above those of a method in VASP, whose static constant erred by about 25% against measured oxides. That one was 1.6 to 1.8 times too high for five of nine films with much La or Zr, and only 0.4 to 0.6 of the four highest measured constants, those of Nb₂O₅, SrTa₂O₆, LaLuO₃ and a bismuth borate.", "electronic_dielectric_constant": 3.38, "static_dielectric_constant": 7.29, "mean_born_charges_e": {"Al": 2.8, "N": -2.28, "O": -1.94, "Si": 3.25}}, "run_times": ["r²SCAN+rVV10 relaxation, perturbation theory with a field and Allen–Feldman sums in our DFT code, 6 runs (97 to 102 atoms): 289 to 408 s each on 16 vCPUs (AMD EPYC)."]}